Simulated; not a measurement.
{"formula": "K3AlSb2", "space_group": "Ibam", "property": "Mössbauer parameters", "of": {"nucleus": "121Sb"}, "method": {"name": "r²SCAN+rVV10", "program": "dft", "known_error": "In our tests its isomer shifts missed 16 measured ones by 0.5 mm/s on average, and its quadrupole couplings missed 83 measured ones of various elements, three of them Sb's, by 10% in the median."}, "notes": ["The parameters are for atoms at rest. Velocities are for the γ ray of 37.13 keV. The coupling is eQVzz, for the ground level's tabulated quadrupole moment Q of −543 mb (Stone, IAEA, INDC(NDS)-0833, 2021).", "The isomer shift is against InSb, from the density at the nucleus by a straight line that is fitted to the measured shifts of 16 sites. In our tests that line put InSb itself at +0.47 mm/s, and not at zero. How well it ranks similar crystals hasn't been tested.", "Spin–orbit coupling is left out, which can move the gradients at and beside Sb. In our tests it moved some heavy elements' by next to nothing, and Bi's in Bi₂Se₃ by over half.", "The remaining notes are on the crystal's structure and ground state.", "The gap in r²SCAN+rVV10 is typically 20 to 30% too narrow, by our tests."], "values": {"sites": {"Sb": {"isomer_shift_mm_per_s": 0.94, "quadrupole_coupling_mm_per_s": 7.45, "Vzz_1e21_V_per_m2": -17.0, "asymmetry": 0.26, "Vzz_axis": "at 89° to its shortest bond (to Al)"}}}, "structure": {"cell": {"a": 8.394, "b": 14.85, "c": 7.105}, "sites": [["K", "4a", 0, 0, 0.25], ["K", "8j", 0.1977, 0.3234, 0], ["Al", "4b", 0.5, 0, 0.25], ["Sb", "8j", 0.1857, 0.5941, 0]], "relaxed_in": "r²SCAN+rVV10", "starting_structure": "a calculated one, made by putting other elements into a structure from the Materials Project or the Crystallography Open Database and relaxing it with the learned potential PET-OMat"}, "ground_state": {"method": "r²SCAN+rVV10", "program": "dft", "energy_above_hull_meV_per_atom": 0, "magnetic_order": "none"}, "notes_on_the_results": {"notes": ["By Löwdin's projections, Sb's valence shell holds 1.62 s and 4.30 p electrons, of which the p orbital along the axis of Vzz holds 1.65 electrons, and the two across it 1.33 each on average. These counts move charge from anions to cations, so they compare only between sites with like neighbours, and to about 0.03 electron. In our tests such counts followed large changes of a gradient, but not always those of about 10%. In a few test crystals an s electron was worth about −19 mm/s of shift, and a p electron +1."]}, "run_times": {"this_property": ["r²SCAN+rVV10 single point with electric field gradients (12 atoms, 96 k-points): 34 s on 4 vCPUs (Intel Xeon).", "r²SCAN+rVV10 single point (12 atoms, 96 k-points): 65 s on 4 vCPUs (Intel Xeon).", "Together these used 6.6 vCPU-minutes."]}}